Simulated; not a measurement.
{"material": "amorphous Ti₅₁Zr₂₄Nb₂₀La₅ oxide", "family": "optical oxide films and glasses", "design": {"base": "Ti", "second": "La", "second_percent": 5, "third": "Nb", "third_percent": 20, "fourth": "Zr", "fourth_percent": 24}, "nominal_atomic_percent": {"La": 1.63, "Nb": 6.5, "O": 67.48, "Ti": 16.59, "Zr": 7.8}, "method": "One cell of this glass, which learned potentials quenched from the melt and DFT then relaxed. One cell's values scatter about the glass's. Springs kept the hot anions from pairing. So fast a quench leaves more disorder than a real glass has, and the composition may really crystallise or unmix. VASP then calculated the cells in r²SCAN+rVV10 at one k-point, without spin. A cell counts as relaxed if no force is over 0.15 eV/Å. A learned potential proposes how the ions follow a strain or a field, and directions in which it slides are pinned. That can leave one cell's modulus a fifth too high. The moduli are Voigt's averages, an upper bound. Neighbours are counted within 1.32 times the cation's usual distance to its three nearest anions, and their means are over the cations. The mean bond length averages each kind of bond's median. The formation energy is from the elements' crystals and molecules, whose runs had their own cutoff and k-meshes, with no correction. The electrons' responses are plain r²SCAN's. The spectrum is of independent electrons on a finer mesh, with the empty bands raised by HSE06's shift. Tauc's line is fitted where α is 30,000 to 200,000 per cm, and no gap is given where it ends well below the cells' lowest transitions. The index is at 633 nm, from ε∞ in a finite field, with that spectrum's dispersion.", "check_against_measurements": {"summary": "Against measurements on dense films and bulk glasses of oxides and oxynitrides, this method's mean error, and its root-mean-square error in a change, were: density 1% low and 5% (45 cases); Young's modulus 18% low and 21% (29 cases); index 1% high and 3% (34 cases); dielectric constant κ 3% low and 37% (76 cases); Tauc gap 13% low and 23% (31 cases, and 1 with no value). Over amorphous materials of all sorts, they were 1% high and 2% for 50 bond lengths, and 1% high and 13% for 53 coordination numbers. No formation energy or thermal conductivity was compared.", "properties": {"density": {"bar": "met", "least_change_taken_as_resolved": "12%"}, "Young's modulus": {"bar": "missed, with an error in a change of 21% (23% among films), against a bar of 11% and 64% for predicting no change", "least_change_taken_as_resolved": "26%"}, "refractive index": {"bar": "missed, with an error in a change of 4.1% among films, against a bar of 3.5% and 19% for predicting no change", "least_change_taken_as_resolved": "7%"}, "dielectric constant κ": {"bar": "missed, with an error in a change of 37% (45% among films), against a bar of 15% and 90% for predicting no change", "least_change_taken_as_resolved": "57%"}, "Tauc gap": {"bar": "missed, with an error in a change of 23%, against a bar of 9% and 39% for predicting no change", "least_change_taken_as_resolved": "26%"}, "mean bond length": {"bar": "missed, with an error in a change of 2.7% among films, against a bar of 2% and 22% for predicting no change", "least_change_taken_as_resolved": "4%"}, "mean coordination number": {"bar": "missed, with an error in a change of 13% (15% among films), against a bar of 10% and 69% for predicting no change", "least_change_taken_as_resolved": "17%"}}}, "atoms_in_the_cell": {"La": 2, "Nb": 6, "O": 66, "Ti": 16, "Zr": 8}, "density_g_per_cm3": 4.722, "youngs_modulus_gpa": 101.275, "mean_coordination": 6.156, "mean_bond_length_angstrom": 2.039, "formation_energy_ev_per_atom": -3.338, "static_dielectric_constant": 28.537, "refractive_index": 2.3, "tauc_gap_ev": 4.128, "bulk_modulus_gpa": 98.407, "shear_modulus_gpa": 38.117, "electronic_dielectric_constant": 5.024, "hse06_gap_between_levels_at_gamma_ev": 4.142, "failures": [], "structure_from_the_learned_potential": {"cubic_cell_side_angstrom": 10.636, "positions_angstrom": {"La": [[9.472, 6.96, 9.359], [7.901, 0.038, 8.412]], "Nb": [[8.558, 6.808, 2.259], [4.555, 8.841, 8.052], [5.832, 2.859, 1.641], [10.519, 10.166, 0.651], [2.549, 1.56, 9.695], [7.526, 3.432, 7.066]], "O": [[7.083, 10.041, 6.051], [0.686, 5.331, 8.446], [5.933, 2.08, 6.69], [4.182, 6.767, 4.511], [1.225, 9.0, 0.017], [0.756, 9.625, 2.457], [4.279, 9.373, 6.23], [8.344, 5.491, 1.074], [4.025, 3.677, 1.419], [2.613, 7.029, 6.5], [1.634, 6.457, 10.592], [8.063, 8.416, 3.8], [7.74, 2.643, 1.318], [1.588, 7.673, 4.073], [10.163, 0.01, 7.299], [9.865, 3.168, 2.734], [8.36, 1.773, 6.304], [2.918, 8.477, 8.866], [4.642, 4.407, 5.446], [9.413, 9.563, 9.907], [7.722, 5.409, 9.249], [0.806, 0.626, 9.695], [5.491, 9.339, 2.951], [2.862, 9.933, 4.166], [7.269, 8.196, 1.45], [2.764, 0.33, 7.884], [10.115, 8.751, 5.19], [1.843, 3.108, 10.571], [6.64, 6.859, 5.722], [3.309, 6.278, 1.92], [2.481, 4.186, 4.164], [6.447, 6.144, 3.012], [2.977, 1.77, 3.039], [8.759, 10.457, 1.716], [3.378, 8.78, 1.763], [7.427, 0.863, 3.6], [9.534, 6.729, 6.534], [9.987, 0.636, 4.127], [5.852, 4.321, 7.786], [5.604, 3.242, 3.459], [0.597, 7.811, 8.013], [3.991, 2.466, 8.828], [10.483, 3.239, 5.318], [7.721, 2.567, 8.989], [2.937, 4.621, 7.255], [10.588, 1.375, 1.312], [0.953, 5.489, 5.65], [7.318, 4.302, 5.402], [6.105, 4.106, 0.113], [4.988, 7.037, 8.035], [9.596, 5.98, 3.633], [1.676, 9.253, 6.164], [5.36, 7.141, 0.137], [4.803, 0.872, 4.616], [10.028, 7.641, 1.372], [9.192, 4.185, 7.4], [9.846, 3.836, 10.397], [5.458, 1.076, 1.529], [3.687, 5.189, 9.774], [8.049, 8.384, 7.966], [5.668, 9.951, 8.919], [0.692, 2.44, 7.524], [1.139, 4.645, 1.889], [3.194, 0.615, 0.419], [1.352, 0.849, 5.343], [3.35, 2.241, 5.99]], "Ti": [[6.093, 5.527, 4.723], [0.248, 3.226, 1.015], [0.505, 7.402, 6.083], [7.343, 9.57, 2.686], [7.976, 3.798, 10.333], [9.083, 1.421, 2.75], [3.849, 2.789, 4.179], [0.733, 9.868, 4.338], [3.034, 5.385, 5.515], [3.11, 0.373, 5.88], [4.395, 3.277, 7.272], [6.596, 0.929, 5.296], [2.835, 4.862, 0.825], [3.117, 8.194, 5.033], [0.337, 4.177, 7.075], [10.409, 1.519, 6.175]], "Zr": [[0.317, 4.515, 3.847], [5.724, 5.717, 9.464], [1.642, 7.712, 1.599], [5.09, 7.454, 2.013], [1.105, 9.744, 8.281], [8.157, 8.118, 5.988], [3.905, 0.028, 2.423], [2.401, 6.361, 8.664]]}}, "structure_relaxed_by_dft": {"cubic_cell_side_angstrom": 10.6, "positions_angstrom": {"La": [[9.377, 6.869, 9.22], [7.828, 0.062, 8.387]], "Nb": [[8.5, 6.832, 2.185], [4.516, 8.813, 8.025], [5.835, 2.83, 1.681], [10.469, 10.091, 0.64], [2.548, 1.536, 9.653], [7.52, 3.545, 7.162]], "O": [[7.061, 10.067, 6.032], [0.683, 5.317, 8.436], [5.932, 2.153, 6.7], [4.197, 6.748, 4.466], [1.245, 8.973, 0.049], [0.772, 9.614, 2.469], [4.261, 9.336, 6.197], [8.273, 5.614, 0.855], [4.047, 3.64, 1.488], [2.626, 7.007, 6.47], [1.662, 6.423, 10.585], [8.011, 8.393, 3.768], [7.76, 2.64, 1.359], [1.621, 7.575, 4.006], [10.082, 10.58, 7.234], [9.876, 3.151, 2.743], [8.326, 1.841, 6.307], [2.875, 8.448, 8.828], [4.627, 4.407, 5.431], [9.406, 9.523, 9.816], [7.68, 5.171, 8.987], [0.819, 0.613, 9.655], [5.44, 9.303, 3.011], [2.839, 9.896, 4.155], [7.188, 8.224, 1.446], [2.778, 0.295, 7.841], [10.076, 8.687, 5.125], [1.869, 3.089, 10.562], [6.587, 6.889, 5.686], [3.327, 6.231, 1.93], [2.474, 4.185, 4.143], [6.452, 6.098, 2.981], [2.945, 1.748, 3.047], [8.722, 10.417, 1.727], [3.372, 8.737, 1.745], [7.404, 0.908, 3.591], [9.463, 6.718, 6.526], [9.938, 0.662, 4.156], [5.74, 4.365, 7.749], [5.643, 3.216, 3.505], [0.584, 7.771, 7.99], [3.993, 2.441, 8.808], [10.551, 3.218, 5.301], [7.702, 2.497, 8.996], [2.85, 4.573, 7.202], [10.538, 1.353, 1.297], [0.939, 5.502, 5.627], [7.314, 4.353, 5.465], [6.108, 4.058, 0.138], [4.921, 6.995, 8.043], [9.494, 5.943, 3.54], [1.64, 9.176, 6.119], [5.371, 7.09, 0.15], [4.799, 0.898, 4.626], [9.978, 7.705, 1.375], [9.282, 4.107, 7.354], [9.83, 3.806, 10.376], [5.482, 1.037, 1.546], [3.685, 5.13, 9.756], [7.931, 8.331, 7.936], [5.606, 9.942, 8.905], [0.744, 2.367, 7.518], [1.144, 4.648, 1.887], [3.2, 0.602, 0.423], [1.345, 0.83, 5.35], [3.321, 2.254, 5.956]], "Ti": [[6.078, 5.523, 4.714], [0.28, 3.194, 1.02], [0.496, 7.375, 6.064], [7.275, 9.581, 2.7], [7.972, 3.74, 10.315], [9.057, 1.43, 2.731], [3.852, 2.791, 4.145], [0.717, 9.86, 4.327], [3.03, 5.383, 5.473], [3.097, 0.386, 5.854], [4.363, 3.256, 7.246], [6.591, 1.013, 5.296], [2.841, 4.827, 0.845], [3.119, 8.165, 4.996], [0.474, 4.11, 7.066], [10.319, 1.526, 6.145]], "Zr": [[0.318, 4.541, 3.83], [5.689, 5.66, 9.451], [1.639, 7.67, 1.635], [5.074, 7.429, 2.032], [1.069, 9.711, 8.224], [8.114, 8.131, 5.949], [3.878, 0.022, 2.406], [2.396, 6.34, 8.652]]}}, "run_times": ["melt and quench on the learned potential PET-MAD-S 1.6 (with VASP's single points, to correct its pressure), 6 runs (98 to 102 atoms): 9,769 to 10,249 s each on 4 vCPUs (AMD EPYC).", "r²SCAN+rVV10 relaxation in VASP, 6 runs (98 to 102 atoms): 482 to 7,621 s each on 16 vCPUs (AMD EPYC, Intel Xeon).", "r²SCAN response to a field in VASP, 4 runs (98 to 102 atoms): 2,247 to 4,502 s each on 16 vCPUs (AMD EPYC, Intel Xeon).", "r²SCAN response to a field in VASP (again, by damped steps, as the Born charges had missed their sum rule), 2 runs (101 to 102 atoms): 3,663 to 4,985 s each on 16 vCPUs (AMD EPYC, Intel Xeon).", "r²SCAN+rVV10 force constants in VASP, 4 runs (98 to 102 atoms): 994 to 2,280 s each on 16 vCPUs (AMD EPYC).", "r²SCAN+rVV10 elastic constants in VASP, 6 runs (98 to 102 atoms): 1,366 to 1,941 s each on 16 vCPUs (AMD EPYC, Intel Xeon).", "HSE06 levels in VASP, 4 runs (98 to 102 atoms): 272 to 434 s each on 16 vCPUs (AMD EPYC, Intel Xeon).", "r²SCAN optical spectrum in VASP, 4 runs (98 to 102 atoms): 771 to 1,251 s each on 16 vCPUs (AMD EPYC, Intel Xeon)."]}